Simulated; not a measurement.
{"formula": "K2BiPaO6", "space_group": "Fm-3m", "property": "spin–orbit splittings at the band edges", "method": {"name": "r²SCAN with spin–orbit coupling", "program": "dft", "known_error": "In our tests on 11 semiconductors with no atom heavier than tellurium, r²SCAN's split-off energies were typically 5% under the measured ones (in Carrier and Wei, arXiv:cond-mat/0403409), while its gaps are usually too narrow, and its spin splittings have had only one test against measurement (Sakano et al., arXiv:1205.3005)."}, "notes": ["The bands, and so the gap, were made self-consistent with spin–orbit coupling, with no atom moved.", "The crystal has an inversion, which with time reversal keeps every level twofold, so no band's spins are split.", "The remaining notes are on the crystal's structure and ground state.", "Few compounds of Pa have been made, so a missing competing phase is likelier than usual.", "Where empty 5f levels set the gap, that in r²SCAN can be far narrower than a hybrid functional's, and we haven't tested it against measurement.", "With spin–orbit coupling a gap in r²SCAN is usually too narrow, so it needn't be nearer the real one than the gap without."], "values": {"r²SCAN_gap_without_the_coupling_eV": 2.21, "r²SCAN_gap_with_the_coupling_eV": 1.94, "valence_top_at": "L", "conduction_bottom_at": "X", "valence_split_off_energy_eV": 0.018, "valence_spin_splitting_meV": 0, "valence_spin_splitting_coefficient_α_eV_Å": 0, "conduction_spin_splitting_meV": 0, "conduction_spin_splitting_coefficient_α_eV_Å": 0}, "structure": {"cell": {"a": 8.521}, "sites": [["K", "8c", 0.25, 0.25, 0.25], ["Bi", "4a", 0, 0, 0], ["Pa", "4b", 0.5, 0.5, 0.5], ["O", "24e", 0.2471, 0, 0]], "relaxed_in": "r²SCAN", "starting_structure": "a calculated one from the Alexandria database"}, "ground_state": {"method": "r²SCAN", "program": "dft", "energy_above_hull_meV_per_atom": 0, "magnetic_order": "none"}, "notes_on_the_results": {"notes": ["Without the coupling, the valence edge at Γ is a threefold level. With it, the edge there is fourfold, counting spins, and a twofold level lies 18 meV lower, which is the split-off energy.", "Without the coupling, the conduction edge isn't a threefold level that lies clear of the other bands, so it gets no split-off energy."]}, "run_times": {"this_property": ["r²SCAN+SOC single point with band energies (10 atoms, 4×4×4 k-mesh, with a search for the band edges over many further k-points): 7 s on 16 vCPUs (Intel Xeon)."]}}